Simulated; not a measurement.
{"formula": "Sr2Mg17", "space_group": "P6_3/mmc", "property": "surface energy and work function", "of": {"face": "(1 0 -1 1)", "terminations": ["3 Mg, with Sr at 0.57 Å beneath it as cut", "Sr, with 2 Mg at 0.24 Å beneath it as cut"]}, "method": {"name": "r²SCAN on a slab", "program": "dft", "known_error": "In our r²SCAN tests, work functions were 0.2 eV too low on average and up to 0.7 (37 faces of 16 crystals), and five elements' mean surface energies within 21% of measurement; compounds' are untested."}, "notes": ["The surface stress is rough: in our test on one face of a metal, it went from 0.8 to 1.9 N/m with the mesh and the thickness.", "The cut breaks 21.6 Mg–Mg (3.04 to 3.30 Å) and 17.4 Sr–Mg (3.63 to 4.09 Å) bonds per nm², for the two new faces together.", "The slab's two sides differ, so its energy and stress are their means, and any pair of numbers is in the order of the terminations.", "The slab is bare and stoichiometric. A learned potential (PET-OMat) chose its cut and starting positions, from which r²SCAN relaxed it, with its middle held. A reconstruction may have been missed, and no other thickness was tried."], "values": {"mean_surface_energy_J_per_m2": 0.77, "work_function_eV": [3.45, 3.27], "mean_tensile_surface_stress_averaged_over_directions_N_per_m": 0.3, "outer_atoms_move_out_from_slab_middle_A": [{"Mg": -0.02}, {"Sr": -0.2}]}, "structure": {"cell": {"a": 10.482, "c": 10.283}, "sites": [["Sr", "2b", 0, 0, 0.25], ["Sr", "2c", "1/3", "2/3", 0.25], ["Mg", "4f", "1/3", "2/3", 0.6026], ["Mg", "6g", 0.5, 0, 0], ["Mg", "12j", 0.3683, 0.0389, 0.25], ["Mg", "12k", 0.1656, 0.3312, 0.0201]], "relaxed_in": "r²SCAN", "starting_structure": "a measured one from the Crystallography Open Database", "slab": {"atoms": 76, "thickness_A": 13.6, "surface_cell": {"a": 10.48, "b": 14.68, "gamma": 69.1}}}, "ground_state": {"method": "r²SCAN", "program": "dft", "energy_above_hull_meV_per_atom": 0, "magnetic_order": "none"}, "notes_on_the_results": {"notes": ["Another cut of this face gives 0.76 J/m², as the mean of its two sides."]}, "run_times": {"this_property": ["The learned potential PET-OMat, first guess at the structure, which DFT may not use (38 atoms): 11 s on 4 vCPUs (AMD EPYC).", "The learned potential PET-OMat, screening and relaxations of candidate slabs, 4 runs: from 93 s (at most 112 atoms, 1 face) to 5.6 min (at most 200 atoms, 8 faces) on 16 vCPUs (AMD EPYC), summing to 12 min.", "r²SCAN relaxation in a fixed cell, 7 runs (16 k-points, cell with vacuum, 4 steps): from 28 s (38 atoms) to 2.2 min (76 atoms) on 16 vCPUs (AMD EPYC), summing to 10 min.", "r²SCAN single point, 10 runs: from 31 s (38 atoms, 36 k-points, cell with vacuum) to 2.2 min (38 atoms, 360 k-points) on 16 vCPUs (AMD EPYC), summing to 15 min.", "Together these used 10 vCPU-hours.", "These runs were for 7 cuts of its faces together."]}}